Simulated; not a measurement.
{"formula": "LiCmO2", "space_group": "P2_1/c", "property": "electric field gradients and quadrupole couplings", "method": {"name": "r²SCAN", "program": "dft", "known_error": "In our tests on 74 crystals, none a known magnet or with a U, 83 quadrupole couplings lay typically 10% from the measured ones, but small ones can be far off, and in four salts with nearly degenerate d orbitals Fe's Mössbauer splittings were mostly 1.6 to 3 times too large."}, "notes": ["The gradients are for atoms at rest. Vzz is the tensor's principal value of largest size. A coupling is the size of eQVzz/h, for the isotope's tabulated quadrupole moment Q (Stone, IAEA, INDC(NDS)-0833, 2021). A site's number counts its element's sites in the structure's order.", "Spin–orbit coupling is left out, which can move the gradients at and beside Cm. In our tests it moved some heavy elements' by next to nothing, and Bi's in Bi₂Se₃ by over half.", "The gradients are those of the magnetic state, whose order, uneven filling of the orbitals or slight distortion can give a site a gradient or an asymmetry that the structure's symmetry forbids. Where it makes a site's atoms differ, the largest is given. An NQR line leaves out the hyperfine field of that order, which would split it.", "The remaining notes are on the crystal's structure and ground state.", "Nearly all the compounds of Cm from which the hull is built are copies of like elements' compounds, so a missing competing phase is likelier than usual.", "The gap in r²SCAN is typically 20 to 30% too narrow, by our tests.", "With spin–orbit coupling a gap in r²SCAN is usually too narrow, so it needn't be nearer the real one than the gap without.", "r²SCAN can choose the wrong magnetic order, or give one to a crystal that really has none."], "caution": "Some of these results are doubtful; see the notes after them.", "values": {"sites": {"Li": {"Vzz_1e21_V_per_m2": 0.126, "asymmetry": 0.87, "Vzz_axis": "towards a neighbouring O", "isotope": "7Li", "quadrupole_coupling_size_MHz": 0.122, "highest_NQR_line_MHz": 0.068}, "Cm": {"Vzz_1e21_V_per_m2": null}, "O1": {"Vzz_1e21_V_per_m2": -1.24, "asymmetry": 0.73, "isotope": "17O", "quadrupole_coupling_size_MHz": 0.766, "highest_NQR_line_MHz": 0.212}, "O2": {"Vzz_1e21_V_per_m2": -1.44, "asymmetry": 0.5, "isotope": "17O", "quadrupole_coupling_size_MHz": 0.889, "highest_NQR_line_MHz": 0.255}}}, "structure": {"cell": {"a": 5.73, "b": 6.04, "c": 5.718, "beta": 102.6}, "sites": [["Li", "4e", 0.1638, 0.1399, 0.1802], ["Cm", "4e", 0.2991, 0.5722, 0.1969], ["O", "4e", 0.0725, 0.6332, 0.7958], ["O", "4e", 0.4115, 0.2388, 0.9827]], "relaxed_in": "r²SCAN", "starting_structure": "a guess, made by putting other elements into another crystal's structure, with its cell estimated from like compounds, by learned potentials and a fit to DFT's volumes"}, "ground_state": {"method": "r²SCAN", "program": "dft", "energy_above_hull_meV_per_atom": 0, "magnetic_order": "antiferromagnetic"}, "notes_on_the_results": {"notes": ["In 10²¹ V/m², Vzz comes out as +16.5 (asymmetry 0.97) at Cm. That isn't given as a value, since the f shell may be partly filled, and this calculation can't be relied on for which of its orbitals are filled.", "Where the asymmetry is near 1, Vzz's sign and axis say little."]}, "run_times": {"this_property": ["r²SCAN single point with electric field gradients (16 atoms, 192 k-points, spin-polarised): 43 s on 16 vCPUs (Intel Xeon)."]}}